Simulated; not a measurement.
{"material": "amorphous MgAl₂O₄", "defect": "Ge in place of Al", "method": "These results are calculated by density functional theory, in the hybrid HSE06 unless a key names another functional. The film is modelled by 6 periodic cells, with no surface, which were chosen from 8 for a low energy and a wide gap. First the learned potential PET-MAD-S 1.6 quenched them from the melt at about 60 K/ps, with springs to keep hot anions from pairing. r²SCAN then aged each by keeping whichever of over 100 local disturbances lowered it, and r²SCAN+rVV10 relaxed it to zero stress. Plain r²SCAN then relaxed its atoms once more. Each site is a random Al atom of a cell. The film only relaxes about the defect, and isn't melted or annealed with it, so an impurity that was there during growth may be bonded otherwise. Our plane-wave PAW DFT code relaxed each charge at fixed volume and spin, first in r²SCAN (500 eV) from distorted starts and from the neighbouring charges' structures, and then in HSE06 (450 eV) from the best of those, at the k-point (¼, ¼, ¼), with Γ too for the band edges. Spin–orbit coupling and zero-point motion are left out. Charged cells have Kumagai and Oba's correction, and vertical levels that of Gake et al., both in our own code, with the film's dielectric constants from perturbation theory in r²SCAN, at Γ in one to three of its cells.", "known_error": "In our tests, mostly on vacancies, H and main-group guests in oxides and nitrides, a site's thermodynamic level in HSE06 moved by 0.05 eV in VASP at the same structures (root mean square), by 0.2 in a cell four times as large, and by 0.2 with 60% more starts, which moved a mean of six sites by 0.1. Most hardly moved, and a few by 1 eV or more. Those starts moved HSE06's vertical levels by 0.4 eV, and formation energies in both HSE06 and r²SCAN by 0.2, apart from two sites in Si₃N₄. Where we compared them, HSE06's gaps of such cells lay from about 1.5 eV under measured ones (SiO₂ and AlN) to about 1 over (Nb₂O₅), so whether a level near an edge is in a real film's gap isn't settled.", "check_against_measurements": "In HSE06, eleven vertical levels in amorphous oxides were 0.9 eV from measured absorption, photoemission and detrapping energies (root mean square), which misses our bar of 0.6, though an absorption also has the attraction that these leave out. The error in a change was 1.2 eV, against 2.1 for predicting none. HSE06's thermodynamic levels in two silicate glasses failed against redox potentials in melts: under 80% of pairs were in order, and changes were worse than predicting none. A melt compensates each charge and these cells don't, and the errors follow the defect's charge, by about 1 eV for each unit.", "definitions": "A level is the Fermi level at which two relaxed charges are equal in energy, whatever barrier lies between them. A vertical level keeps the atoms of its first charge, and has no attraction between electron and hole. Each method's edges are its own highest filled and lowest empty levels of the same cell with nothing added. They can be tail states, and they and the film's own traps can lie on the miscoordinated atoms that a fast quench leaves. U is the level at which a charge gains an electron less that at which it loses one. It is given only at sites where every carrier is on or beside the defect, and the spin on the Ge changes in both steps with no bond between anions made or broken, so its mean needn't be the difference of the mean levels. A carrier counts as spread if under about half of it lies in a sphere of 15 atoms' volume. So small a cell can't hold a shallow, hydrogen-like state. A state with no unpaired electron is spin-restricted. Each method has its own state of each charge, which is the lowest that it found, except that one with a spread carrier has to be 0.7 eV lower to count, and one with a carrier trapped elsewhere 0.5 eV. Charges that weren't tried can be lower, as the film itself can trap further carriers. A bond is any contact within 0.45 Å of the covalent radii's sum that no third atom bridges at over 80°. Formation energies have the Fermi level at the method's own valence edge, and exchange atoms with Ge and fcc Al. They leave out what the glass itself gained, where undoing the defect shows a gain. If the Ge held all the change, its formal valence would be the charge plus 3. An atom's spin or share is that in its Voronoi cell.", "charges_tried": ["+1", "0", "−1"], "site": "3 of 6", "place_angstrom": [1.78, 1.08, 2.44], "bonds_of_the_Al_that_was_there_in_r2scan": "O at 1.79, O at 1.79, O at 1.84, O at 1.87, O at 2.03 Å", "the_host_cells_atoms_by_number_of_bonds_in_r2scan": {"Al": {"4": 21, "5": 7, "6": 2}, "Mg": {"4": 1, "5": 12, "6": 2}, "O": {"2": 1, "3": 33, "4": 24, "5": 2}}, "structure_before_relaxing_made_from_the_r2scan_host": {"lattice_angstrom": [[10.257, -0.256, -0.118], [-0.259, 10.876, 0.151], [-0.118, 0.155, 10.275]], "positions_angstrom": {"Al1": [0.08, 9.85, 8.34], "Al2": [6.68, 8.64, 2.42], "Al3": [3.93, 1.21, 4.32], "Al4": [9.48, 2.02, 6.4], "Al5": [6.28, 7.71, 5.24], "Al6": [9.36, 8.42, 5.81], "Al7": [4.27, 3.64, 5.58], "Al8": [3.64, 8.59, 7.14], "Al9": [1.14, 7.04, 7.9], "Al10": [5.8, 4.53, 0.41], "Al11": [5.27, 0.43, 6.73], "Al12": [1.16, 3.9, 8.46], "Al13": [3.77, 10.62, 1.13], "Al14": [3.07, 3.81, 2.87], "Al15": [6.64, 5.72, 3.09], "Al16": [9.56, 0.28, 4.12], "Al17": [2.87, 5.58, 10.23], "Al18": [6.79, 10.56, 4.98], "Al19": [8.69, 4.76, 9.25], "Al20": [5.14, 2.03, 1.68], "Al21": [5.71, 8.4, 9.66], "Al22": [9.44, 7.4, 2.66], "Al23": [7.99, 2.78, 1.18], "Al24": [7.28, 2.84, 4.12], "Al25": [9.57, 4.56, 3.01], "Al26": [2.18, 1.19, 9.65], "Al27": [8.18, 6.97, 7.84], "Al28": [7.14, -0.04, 0.46], "Al29": [7.73, 10.25, 8.13], "Mg30": [1.93, 0.37, 6.34], "Mg31": [3.72, 7.47, 2.18], "Mg32": [9.62, 1.3, 9.29], "Mg33": [0.47, 7.15, 0.47], "Mg34": [3.81, 6.49, 5.07], "Mg35": [9.17, 4.87, 5.99], "Mg36": [2.66, 8.81, 10.04], "Mg37": [5.04, 6.29, 7.92], "Mg38": [1.63, 9.12, 3.28], "Mg39": [6.68, 3.42, 6.85], "Mg40": [9.62, 10.1, 1.17], "Mg41": [0.87, 3.24, 1.13], "Mg42": [4.36, 3.18, 8.61], "Mg43": [1.13, 6.76, 5.01], "Mg44": [1.37, 3.26, 5.03], "O45": [3.25, 1.27, 1.29], "O46": [4.48, 5.37, 9.58], "O47": [2.63, 7.43, 3.85], "O48": [1.04, 8.44, 9.01], "O49": [4.62, 4.54, 7.04], "O50": [3.19, 4.61, 4.5], "O51": [8.31, 3.09, 5.68], "O52": [8.67, 1.04, 7.57], "O53": [1.17, 0.63, 8.26], "O54": [7.57, 4.23, 0.18], "O55": [0.3, 1.49, 5.36], "O56": [2.46, 2.87, 9.02], "O57": [6.73, 2.59, 2.36], "O58": [9.47, 3.14, 2.0], "O59": [7.78, 7.21, 5.97], "O60": [6.44, 10.02, 9.43], "O61": [7.67, 7.18, 2.67], "O62": [0.44, 3.57, 6.93], "O63": [4.27, 2.52, 3.14], "O64": [5.5, 8.2, 1.16], "O65": [8.5, 9.8, 5.03], "O66": [2.54, 6.92, 0.66], "O67": [5.88, 3.38, 5.03], "O68": [8.71, 8.76, 7.62], "O69": [2.98, 9.26, 1.77], "O70": [1.73, 5.55, 8.79], "O71": [5.24, 2.89, 0.17], "O72": [3.17, 2.18, 5.63], "O73": [6.64, 7.19, 8.77], "O74": [5.64, 0.32, 1.32], "O75": [7.9, 4.92, 7.66], "O76": [9.32, 6.39, 9.23], "O77": [0.14, 8.65, 1.71], "O78": [5.43, 0.59, 4.91], "O79": [5.48, 1.95, 7.55], "O80": [5.45, 5.27, 1.91], "O81": [2.43, 11.02, 3.89], "O82": [-0.14, 8.08, 4.34], "O83": [3.36, -0.14, 9.6], "O84": [0.92, 1.26, 0.61], "O85": [2.45, 7.29, 6.71], "O86": [10.0, 3.5, 9.45], "O87": [0.29, 0.18, 2.87], "O88": [7.74, 9.83, 1.75], "O89": [5.58, 6.46, 4.23], "O90": [3.52, 10.31, 6.87], "O91": [0.55, 9.61, 6.58], "O92": [10.09, 6.56, 6.64], "O93": [2.58, 4.32, 1.26], "O94": [8.13, 1.36, 0.19], "O95": [7.96, 1.1, 4.1], "O96": [-0.27, 6.12, 2.09], "O97": [4.14, 8.21, 8.82], "O98": [6.49, 10.28, 6.78], "O99": [9.13, 10.2, 9.5], "O100": [7.89, 4.6, 3.61], "O101": [4.93, 7.65, 6.36], "O102": [0.27, 4.95, 4.59], "O103": [1.63, 2.76, 3.06], "O104": [6.18, 9.08, 4.08], "Ge105": [1.78, 1.08, 2.44]}}, "gap_in_hse06_ev": 5.14, "gap_in_r2scan_ev": 4.09, "levels": [{"charges": "+1/0", "above_valence_edge_in_hse06_ev": 4.32, "below_conduction_edge_in_hse06_ev": 0.82, "above_valence_edge_in_r2scan_ev": 3.39}, {"charges": "0/−1", "above_valence_edge_in_hse06_ev": 3.28, "below_conduction_edge_in_hse06_ev": 1.86, "above_valence_edge_in_r2scan_ev": 2.48}, {"charges": "+1/−1", "above_valence_edge_in_hse06_ev": 3.8, "below_conduction_edge_in_hse06_ev": 1.34, "above_valence_edge_in_r2scan_ev": 2.94}], "vertical_levels": [{"from_charge": "0", "to_charge": "+1", "above_valence_edge_in_hse06_ev": 2.03, "below_conduction_edge_in_hse06_ev": 3.11}, {"from_charge": "0", "to_charge": "−1", "above_valence_edge_in_hse06_ev": 5.41, "below_conduction_edge_in_hse06_ev": -0.27, "notes_on_hse06": ["Here it lies within the conduction band."]}, {"from_charge": "−1", "to_charge": "0", "above_valence_edge_in_hse06_ev": 1.1, "below_conduction_edge_in_hse06_ev": 4.04}], "u_by_charge_in_hse06_ev": {"0": -1.04}, "states_in_hse06": [{"charge": "+1", "unpaired_electrons": 0, "lowest_of_the_charges_tried_at_fermi_levels": "below 3.80 eV", "formation_energy_in_r2scan_ev": 2.28, "correction_included_in_hse06_ev": 0.32, "bonds_of_the_added_Ge": "O at 1.78, O at 1.79, O at 1.83, O at 1.83, O at 2.00 Å", "unpaired_electrons_tried_in_either_method": [0], "starts": {"HSE06": 1, "r²SCAN": 7}, "largest_force_ev_per_angstrom": 0.015}, {"charge": "0", "unpaired_electrons": 1, "carriers": "on or beside the defect", "formation_energy_in_r2scan_ev": 5.67, "bonds_of_the_added_Ge": "O at 1.82, O at 1.84, O at 1.95, O at 2.14, O at 2.14 Å", "atoms_with_most_spin": [{"atom": "Ge105", "spin": 0.4}, {"atom": "O45", "spin": 0.14, "from_the_added_atom_angstrom": 2.1, "bonds": "Al at 1.76, Al at 1.97, Al at 2.12, Ge at 2.14 Å"}, {"atom": "O81", "spin": 0.12, "from_the_added_atom_angstrom": 1.9, "bonds": "Al at 1.76, Ge at 1.95, Mg at 2.21, Mg at 2.42 Å"}], "unpaired_electrons_tried_in_either_method": [1], "starts": {"HSE06": 1, "r²SCAN": 11}, "largest_force_ev_per_angstrom": 0.028, "relaxed_positions_of_atoms_that_moved_over_0.15_angstrom": {"O45": [3.36, 1.4, 1.12], "O69": [3.13, 9.24, 1.82], "O81": [2.34, 10.96, 4.13], "O87": [0.07, 0.34, 2.84], "Ge105": [1.75, 0.92, 2.44]}}, {"charge": "−1", "unpaired_electrons": 0, "carriers": "on or beside the defect", "lowest_of_the_charges_tried_at_fermi_levels": "above 3.80 eV", "formation_energy_in_r2scan_ev": 8.15, "correction_included_in_hse06_ev": 0.1, "bonds_of_the_added_Ge": "O at 1.81, O at 1.87, O at 1.98, Al at 2.63 Å", "unpaired_electrons_tried_in_either_method": [0, 2], "starts": {"HSE06": 1, "r²SCAN": 19}, "largest_force_ev_per_angstrom": 0.029, "relaxed_positions_of_atoms_that_moved_over_0.15_angstrom": {"Al10": [5.96, 4.69, 0.32], "Al13": [3.56, 10.77, 1.18], "Al14": [3.04, 3.63, 2.79], "Al20": [5.24, 2.02, 1.53], "Al26": [2.15, 1.23, 9.5], "Mg31": [3.87, 7.35, 2.26], "Mg34": [3.89, 6.36, 5.2], "Mg36": [2.71, 8.72, 10.16], "Mg38": [1.83, 8.97, 3.32], "Mg42": [4.38, 2.82, 9.05], "O45": [3.74, 1.66, 0.46], "O46": [4.47, 5.22, 9.53], "O47": [2.71, 7.31, 3.92], "O49": [4.57, 4.89, 6.69], "O50": [3.18, 4.5, 4.33], "O54": [7.75, 4.47, 0.26], "O56": [2.45, 2.87, 8.75], "O63": [4.19, 2.26, 2.97], "O64": [5.62, 8.1, 1.17], "O69": [3.22, 9.2, 1.9], "O71": [5.86, 2.95, 0.15], "O81": [2.31, 10.89, 4.34], "O83": [3.02, -0.29, 9.72], "O84": [0.91, 1.3, 0.42], "O103": [1.6, 2.6, 3.04], "Ge105": [1.86, 0.82, 2.52]}}]}